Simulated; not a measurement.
{"formula": "BeSiAsP", "space_group": "Cc", "property": "elastic stiffness", "method": {"name": "r²SCAN, from the stresses under strains of about 1% with the atoms relaxed, at 0 K", "program": "dft", "known_error": "In our tests of r²SCAN on semiconductors and insulators without moments, the bulk modulus was typically 6% from the measured one (167 crystals), and the shear modulus 4%, mostly too high (57)."}, "notes": ["The constants are the independent ones, in Voigt's notation, with x along a and y in the plane of a and b.", "The first three moduli are a polycrystal's, as Hill's means of Reuss's and Voigt's bounds, and they give the sound speeds and the Debye temperature. The hydrostatic bulk modulus is a single crystal's, in the limit of zero pressure. The minimum conductivity is Cahill's estimate of what vibrations alone would carry in the same solid fully disordered, at high temperature, and isn't the crystal's.", "An elastically stable crystal can still have unstable vibrations.", "The remaining notes are on the crystal's structure and ground state.", "The gap in r²SCAN is typically 20 to 30% too narrow, by our tests."], "values": {"bulk_modulus_GPa": 91.6, "shear_modulus_GPa": 70.1, "young_modulus_GPa": 168, "poisson_ratio": 0.2, "elastically_stable": true, "elastic_constants_GPa": {"C11": 192, "C12": 24.3, "C13": 57.1, "C22": 192, "C23": 57.1, "C33": 164, "C44": 85.2, "C55": 85.3, "C66": 52.9, "C15": 0.0, "C25": 0.0, "C35": -1.1, "C46": -1.0}, "density_g_per_cm3": 3.34, "hydrostatic_bulk_modulus_GPa": 91.6, "bulk_modulus_bounds_GPa": [91.6, 91.6], "shear_modulus_bounds_GPa": [68.2, 72.0], "universal_anisotropy_index": 0.28, "bulk_over_shear_modulus": 1.31, "young_moduli_along_x_y_z_GPa": [172, 172, 134], "linear_compressibilities_along_x_y_z_per_TPa": [3.7, 3.7, 3.52], "longitudinal_sound_speed_km_per_s": 7.44, "transverse_sound_speed_km_per_s": 4.58, "mean_sound_speed_km_per_s": 5.05, "debye_temperature_K": 577, "minimum_lattice_thermal_conductivity_W_per_m_K": 1.4}, "structure": {"cell": {"a": 7.389, "b": 7.39, "c": 6.372, "beta": 125.22}, "sites": [["Be", "4a", 0, 0.133, 0], ["Si", "4a", 0.0134, 0.3807, 0.4999], ["As", "4a", 0.124, 0.1164, 0.7501], ["P", "4a", 0.1392, 0.3685, 0.2499]], "relaxed_in": "r²SCAN", "starting_structure": "a calculated one from the Open Quantum Materials Database"}, "ground_state": {"method": "r²SCAN", "program": "dft", "energy_above_hull_meV_per_atom": 4, "magnetic_order": "none"}, "run_times": {"this_property": ["r²SCAN relaxation in a fixed cell for the elastic constants, 8 runs (8 atoms, 128 k-points): from 8 s to 29 s (both of those: 4 steps) on 16 vCPUs, summing to 2.1 min."]}}